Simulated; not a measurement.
{"formula": "Nb2Fe5GeB2", "space_group": "P4/mbm", "property": "magnetic moments under pressure", "method": {"name": "r²SCAN, from cells of slightly less and more volume with the shape and atoms relaxed, at 0 K", "program": "dft", "known_error": "In our tests of r²SCAN on three strongly magnetic metals, the net moment's fall with pressure was within 12% of the measured one in two of them, but three times too small in YFe₂, and in 29 crystals whose d ln m/d ln V was 1 or more, another meta-GGA found no magnetic order in half, and typically differed by a factor of two in the rest."}, "notes": ["The remaining notes are on the crystal's structure and ground state.", "r²SCAN puts the magnetic metals Cr, Fe and Co too low in energy beside many of their compounds, so one that has been made can seem unstable, most of all where that element is among its competing phases.", "r²SCAN can give a metal moments that are too large, or that the real one lacks, and can choose the wrong order."], "caution": "The crystal's structure or ground state is in some doubt; see the notes after the results.", "structure": {"cell": {"a": 8.597, "c": 2.991}, "sites": [["Nb", "4g", 0.1762, 0.6762, 0], ["Fe", "2c", 0, 0.5, 0.5], ["Fe", "8j", 0.0666, 0.2181, 0.5], ["Ge", "2a", 0, 0, 0], ["B", "4g", 0.38, 0.88, 0]], "relaxed_in": "r²SCAN", "starting_structure": "a calculated one from the Alexandria database"}, "values": {"log_moment_slope_with_log_volume": 4.87, "hydrostatic_bulk_modulus_GPa": 195}, "ground_state": {"method": "r²SCAN", "program": "dft", "energy_above_hull_meV_per_atom": 155, "magnetic_order": "ferrimagnetic", "kind_of_order_is_decided_in_this_method": false}, "notes_on_the_results": {"notes": ["With 2% less and more volume (steps of 0.02 in ln V), and the shape and atoms relaxed, in the same magnetic order, the pressure changes by +4.14 and −3.66 GPa, which is a bulk modulus of 195 GPa. Each 1% of volume changes a by 0.27% and c by 0.45%.", "The integral of the spin density's size, which is 0.71 μB per atom, changes by −9.50% when squeezed and by +9.96% when stretched, so d ln m/d ln V is 4.87. The net moment changes by −0.041 and +0.072 μB per formula unit.", "The remaining notes are on the crystal's structure and ground state.", "The magnetic order is undecided, since the lowest states are too close to rank with confidence.", "In its magnetic order, a distortion strains the crystal by up to 0.3%, which is averaged out in the structure that is given."]}, "run_times": {"this_property": ["r²SCAN relaxation in a fixed cell, 6 runs (20 atoms, 384 k-points, spin-polarised): from 55 s to 2.7 min (both of those: 4 steps) on 16 vCPUs, summing to 11 min."]}}